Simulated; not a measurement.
{"formula": "Co7Al12", "space_group": "P-1", "property": "relaxed structure and formation energy", "method": {"name": "r²SCAN", "program": "dft", "known_error": "On magnetic metals in our tests, it missed measured formation enthalpies by 0.08 eV per atom and volumes by 2% on average. Its competing phases and elements may have used one too. Put on one zero, their energies agreed within 0.13 meV per atom in nine of ten, but about one magnetic run in fifty ended in another state."}, "notes": ["A learned potential took the relaxation's first steps, and DFT finished it. No distortion of lower symmetry was looked for, except any that an order of spins or orbitals brings, so the crystal may be unstable against one.", "The hull is built from a list of measured and predicted phases of these elements, in the same method. Most of those were relaxed by a learned potential and then loosely by DFT, which in a few left the potential's cell as it was.", "In our tests the cohesive energies of 22 transition metals missed by 0.4 eV per atom on average, and a compound carries its elements' errors in proportion.", "The states at the Fermi level are averaged over about 0.1 eV.", "A label such as Co1 counts that element's sites, in the structure's order.", "The formation energy is relative to ferromagnetic fcc Co (lower in r²SCAN than its usual form) and fcc Al.", "Our list of phases has no other structure of this formula, so none was compared.", "r²SCAN puts the magnetic metals Cr, Fe and Co too low in energy beside many of their compounds, so one that has been made can seem unstable, most of all where that element is among its competing phases. In our tests, the formation energies of CoSb, Co₂P, Zr₂Co, HfCo₂, FeGe, FeSi and Cr₃Si lay about 0.1 to 0.2 eV per atom above measured ones, but those of Pt's alloys with Cr or Fe (CrPt₃, FePt, FePt₃ and Fe₃Pt) lay about as far below.", "r²SCAN can give a metal moments that are too large, or that the real one lacks, and can choose the wrong order."], "caution": "Some of these results are doubtful; see the notes after them.", "structure": {"cell": {"a": 4.68, "b": 6.308, "c": 8.667, "alpha": 88.38, "beta": 73.99, "gamma": 83.53}, "sites": [["Co", "1a", 0, 0, 0], ["Co", "2i", 0.1139, 0.3584, 0.1125], ["Co", "2i", 0.2443, 0.5197, 0.5818], ["Co", "2i", 0.4346, 0.8566, 0.4038], ["Al", "2i", 0.1195, 0.1874, 0.4913], ["Al", "2i", 0.1857, 0.2932, 0.8235], ["Al", "2i", 0.256, 0.8589, 0.7015], ["Al", "2i", 0.2889, 0.5405, 0.3023], ["Al", "2i", 0.338, 0.0031, 0.1653], ["Al", "2i", 0.3397, 0.6659, 0.97]], "relaxed_in": "r²SCAN", "before_relaxation": {"source": "a guess, made by putting other elements into another crystal's structure, and relaxing or resizing it with learned potentials", "space_group": "P-1", "cell": {"a": 4.673, "b": 6.31, "c": 8.62, "alpha": 88.39, "beta": 74.47, "gamma": 83.47}, "sites": [["Co", "1a", 0, 0, 0], ["Co", "2i", 0.1129, 0.359, 0.1135], ["Co", "2i", 0.2394, 0.5191, 0.5856], ["Co", "2i", 0.435, 0.854, 0.4064], ["Al", "2i", 0.118, 0.1875, 0.4906], ["Al", "2i", 0.1857, 0.2921, 0.8242], ["Al", "2i", 0.2562, 0.8594, 0.7031], ["Al", "2i", 0.2921, 0.5388, 0.3035], ["Al", "2i", 0.3369, 0.0044, 0.1654], ["Al", "2i", 0.3398, 0.6656, 0.9698]]}}, "values": {"formation_energy_eV_per_atom": -0.392, "energy_above_hull_meV_per_atom": 66, "cohesive_energy_eV_per_atom": 4.4, "band_gap_eV": 0.0, "states_at_fermi_level_per_eV_per_atom": 0.32, "unenhanced_sommerfeld_coefficient_mJ_per_K2_per_mol_of_atoms": 0.75, "density_g_per_cm3": 5.0, "volume_Å3_per_atom": 12.86, "magnetic_order": "antiferromagnetic", "kind_of_order_is_decided_in_this_method": false, "net_moment_μB_per_formula_unit": 0.0, "dimensions_of_bonding": 3, "is_polar": false, "nearest_neighbours_Å": {"Co–Al": 2.37}, "neighbours": {"Co1": "10 Al (8 at 2.41 to 2.66 and 2 at 3.03 Å) and 2 Co at 2.65 Å", "Co2": "8 Al at 2.40 to 2.52 Å and 2 Co at 2.65 and 2.79 Å", "Co3": "7 Al at 2.37 to 2.63 Å and 4 Co (1 at 2.41, 2 at 2.68 and 1 at 2.79 Å)", "Co4": "8 Al at 2.38 to 2.54 Å and 3 Co (2 at 2.68 and 1 at 2.72 Å)", "Al1 and Al3": "5 Co at 2.42 to 2.66 Å and 8 Al at 2.70 to 3.11 Å", "Al2": "5 Co at 2.39 to 2.47 Å and 7 Al at 2.60 to 3.08 Å", "Al4": "5 Co at 2.37 to 2.63 Å and 8 Al at 2.71 to 3.13 Å", "Al5": "4 Co (3 at 2.38 to 2.45 and 1 at 3.03 Å) and 7 Al at 2.71 to 2.95 Å", "Al6": "4 Co (1 at 2.44, 2 at 2.45 and 1 at 2.47 Å) and 8 Al at 2.56 to 2.95 Å"}, "lowest_mixture_of_other_formulas": [{"formula": "Co2Al5", "space_group": "P6_3/mmc", "share_of_atoms": 0.614, "formation_energy_eV_per_atom": -0.408, "structure_is_from": "the Materials Project"}, {"formula": "CoAl", "space_group": "Pm-3m", "share_of_atoms": 0.386, "formation_energy_eV_per_atom": -0.537, "structure_is_from": "the Materials Project"}], "energy_above_that_mixture_meV_per_atom": 66}, "notes_on_the_results": {"notes": ["The relaxed crystal is itself among the listed phases, one built by analogy with a form of Fe₇Al₁₂.", "The magnetic order is undecided, since the lowest states are too close to rank with confidence."]}, "run_times": {"relaxation_and_ground_state": ["The learned potential PET-OMat, first guess at the structure, which DFT may not use (19 atoms): 7 s on 4 vCPUs (Intel Xeon).", "r²SCAN single point, 24 runs: from 9 s (19 atoms, 40 k-points, spin-polarised) to 2.2 min (76 atoms, 60 k-points, spin-polarised, light settings) on 16 vCPUs (AMD EPYC), summing to 18 min.", "r²SCAN relaxation (19 atoms, 162 k-points, spin-polarised, 6 steps): 79 s on 16 vCPUs (Intel Xeon).", "r²SCAN single point, 4 runs (spin-polarised, light settings): from 71 s (38 atoms, 108 k-points) to 2.8 min (38 atoms, 112 k-points) on 16 vCPUs (AMD EPYC), summing to 7.3 min.", "r²SCAN single point with band energies, 2 runs (38 atoms, 192 k-points, spin-polarised): 2.9 min (bands at 151 k-points) and 3.4 min (bands at 150 k-points) on 16 vCPUs (AMD EPYC).", "Together these used 8.9 vCPU-hours."]}}